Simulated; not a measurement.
{"formula": "Sr2AgBiS4", "space_group": "P2/m", "property": "band gap", "method": {"name": "HSE06, without phonons or spin–orbit coupling, but for the values that name the coupling", "program": "dft", "known_error": "In our tests on 56 compounds of Tl, Pb or Bi, HSE06 without spin–orbit coupling missed the measured gap by 0.5 eV on average, and was usually too wide."}, "notes": ["The change that spin–orbit coupling makes to the gap is from HSE06 made self-consistent with it.", "In our tests on 16 gaps under 4 eV, HSE06 with the coupling was 0.2 eV narrower than measured on average, and it can be 1 eV narrower in an ionic crystal.", "Coordinates of k are in the reciprocal axes of the conventional cell."], "values": {"band_gap_eV": 1.83, "gap_type": "direct", "valence_top_at": "zone-boundary point k = (0.5, 0, 0)", "conduction_bottom_at": "zone-boundary point k = (0.5, 0, 0)", "least_direct_gap_eV": 1.83, "band_gap_with_spin_orbit_eV": 1.34, "least_direct_gap_with_spin_orbit_eV": 1.34}, "structure": {"cell": {"a": 7.003, "b": 4.157, "c": 7.197, "beta": 109.83}, "sites": [["Ag", "1a", 0, 0, 0], ["Sr", "1e", 0.5, 0.5, 0], ["Sr", "1g", 0.5, 0, 0.5], ["Bi", "1f", 0, 0.5, 0.5], ["S", "2m", 0.2368, 0, 0.7427], ["S", "2n", 0.2344, 0.5, 0.249]], "relaxed_in": "r²SCAN+rVV10", "starting_structure": "a calculated one from the Alexandria database"}, "ground_state": {"method": "r²SCAN+rVV10", "program": "dft", "energy_above_hull_meV_per_atom": 76, "band_gap_eV": 1.25, "band_gap_with_spin_orbit_eV": 0.78, "magnetic_order": "none"}, "run_times": {"this_property": ["HSE06 single point with band energies (8 atoms, 80 k-points, bands at 5 k-points): 16 s on 16 vCPUs (AMD EPYC).", "HSE06 single point (8 atoms, 16 k-points): 7 s on 16 vCPUs (AMD EPYC).", "HSE06+SOC single point (8 atoms, 16 k-points): 25 s on 16 vCPUs (AMD EPYC).", "Together these used 13 vCPU-minutes."]}}